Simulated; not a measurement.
{"formula": "Sc4PS2", "space_group": "Cmcm", "property": "electric field gradients and quadrupole couplings", "method": {"name": "r²SCAN", "program": "dft", "known_error": "In our tests on 74 crystals, 83 quadrupole couplings of various elements lay typically 10% from the measured ones, and within 25% four times in five, though small ones can be far off."}, "notes": ["The gradients are for atoms at rest. Vzz is the tensor's principal value of largest size. A coupling is the size of eQVzz/h, for the isotope's tabulated quadrupole moment Q (Stone, IAEA, INDC(NDS)-0833, 2021). A site's number counts its element's sites in the structure's order."], "caution": "Some of these results are doubtful; see the notes after them.", "structure": {"cell": {"a": 3.643, "b": 11.894, "c": 12.075}, "sites": [["Sc", "4a", 0, 0, 0], ["Sc", "4c", 0, 0.4497, 0.25], ["Sc", "8f", 0, 0.2751, 0.6238], ["P", "4c", 0, 0.1064, 0.25], ["S", "8f", 0, 0.3635, 0.0628]], "relaxed_in": "r²SCAN", "starting_structure": "a calculated one from the Alexandria database"}, "values": {"sites": {"Sc1": {"Vzz_1e21_V_per_m2": 3.12, "asymmetry": 0.01, "Vzz_axis": "at 84° to its shortest bond (to S)", "isotope": "45Sc", "quadrupole_coupling_size_MHz": 16.6, "highest_NQR_line_MHz": 3.55}, "Sc2": {"Vzz_1e21_V_per_m2": -0.51, "asymmetry": 0.68, "Vzz_axis": "along a", "isotope": "45Sc", "quadrupole_coupling_size_MHz": 2.7, "highest_NQR_line_MHz": 0.55}, "Sc3": {"Vzz_1e21_V_per_m2": -1.7, "asymmetry": 0.23, "Vzz_axis": "at 14° to its shortest bond (to S)", "isotope": "45Sc", "quadrupole_coupling_size_MHz": 9.06, "highest_NQR_line_MHz": 1.93}, "P": {"Vzz_1e21_V_per_m2": 4.34, "asymmetry": 0.54}, "S": {"Vzz_1e21_V_per_m2": -1.05, "asymmetry": 0.04, "isotope": "33S", "quadrupole_coupling_size_MHz": 1.75, "highest_NQR_line_MHz": 0.877}}}, "ground_state": {"method": "r²SCAN", "program": "dft", "energy_above_hull_meV_per_atom": 43, "magnetic_order": "none"}, "notes_on_the_results": {"notes": ["At P and S, a coarser mesh of k-points may change the gradient by up to a quarter, or by 0.04 × 10²¹ V/m² where it is small."]}, "run_times": {"this_property": ["r²SCAN single point with electric field gradients, 2 runs (14 atoms): 10 s (324 k-points) and 19 s (768 k-points) on 16 vCPUs (AMD EPYC)."]}}